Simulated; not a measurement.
{"formula": "Al2SbAs", "space_group": "P-4m2", "property": "a dopant's or impurity's charge states, levels and formation energy", "of": {"defect": "Co on Al's site"}, "series": ["Guests on Al's site in Al2SbAs (P-4m2)", "Co on Al's site in different crystals"], "results": {"r²SCAN+rVV10": {"method": {"name": "r²SCAN+rVV10 supercell at one k-point, searched from several starting structures in PBEsol, corrected for its size, and set against HSE06's band edges, with the energies of the states that are stable or nearly so from a larger supercell of 96 atoms at four k-points", "program": "VASP 6.6.1 for the supercells and the alignment of the band edges, and our DFT code for the host's permittivities, gap in HSE06 and competing phases, with our own scripts for the search, the relaxations and the size correction", "known_error": "As it's run here, against 45 measured levels of 3d metals on a site (19 in Si or Ge), this method was 0.21 eV off on average, or 17% of the gap (101% at worst), and mostly too high, where guessing mid-gap is 24% off. Any that it didn't find in the gap (8) count as at its edge. That missed our pass mark, since it often mistook the change from one guest to another. As it's run here, 30 levels of 3d metals were 0.19 eV from measured ones on average, or 22% of their mean depth, and mostly too high. Any that it didn't find in the gap (1) count as at its edge. The tests of the method as it's run here weren't blind: the calculation, and our rules for which values count, were refined after results on those cases had been seen, though nothing was fitted to them. With earlier builds and no larger supercell, a blind test passed our mark on 28 levels of Ti to Cu, nearly all in tetrahedral semiconductors, whose depths were 0.18 eV from measured ones on average (21% of the mean depth), though both in gaps of over 3.5 eV were 0.8 eV too high. Formation energies were checked only for 8 interstitial 3d metals in Si, and were 0.43 eV (16%) from measured ones on average, and mostly too low.", "formation_energies": "They are VASP's, all raised by 0.02 eV, which is our DFT code's difference from it on single points at a charge of −1, each with its own elements. That is because VASP's PAW files here are lighter."}, "values": {"host_band_gap_in_HSE06_eV": 1.33, "stable_charges": [0, -1], "transition_levels": [{"charges": "0/-1", "above_valence_band_eV": 0.55, "below_conduction_band_eV": 0.78}], "formation_energy_with_fermi_level_at_valence_band_top_eV": {"+2": 2.84, "+1": 2.44, "0": 2.09, "-1": 2.65, "-2": 4.35}, "formation_energy_with_fermi_level_in_mid_gap_eV": 1.98, "growth_for_these_energies": {"favours_the_defect": "most", "chemical_potentials_from_elements_at_0_K_eV": {"Co": -0.62, "Al": -0.47}, "in_equilibrium_with": ["the phases into which the crystal would decompose, in its place", "solid CoSb₃ from the Materials Project", "solid AlSb from the Materials Project", "solid CoAl from the Materials Project"]}, "unpaired_electrons": {"0": 2, "-1": 3}}, "bader_charges": {"method": "Bader's partition of r²SCAN+rVV10's density in our DFT code, on VASP's structures and spins, in units of e. They are usually much smaller than formal charges.", "by_the_cell's_charge": {"0": {"guest": 0.38, "atom_that_it_replaces": 1.99, "nearest_neighbours": [{"element": "Sb", "count": 2, "mean_charge": -1.35, "in_the_perfect_crystal": -1.91}, {"element": "As", "count": 2, "mean_charge": -1.77, "in_the_perfect_crystal": -2.06}]}, "−1": {"guest": 0.44, "atom_that_it_replaces": 1.99, "nearest_neighbours": [{"element": "Sb", "count": 2, "mean_charge": -1.6, "in_the_perfect_crystal": -1.91}, {"element": "As", "count": 2, "mean_charge": -1.82, "in_the_perfect_crystal": -2.06}]}}}, "second_code": {"method": "Our DFT code repeated the stable states in r²SCAN+rVV10 as single points on VASP's structures and spins, with its own PAW files and its own energies of the elements. It then searched each for a lower electronic state, with the spin free and the atoms held. The structures, the band edges, any change in a larger supercell and any hydrogen-like estimate are taken from the first calculation, so those aren't checked.", "levels_above_valence_band": {"(0/−1)": {"VASP_eV": 0.55, "dft_eV": 0.53}}, "formation_energy_from_the_elements_in_mid_gap": {"VASP_eV": 1.81, "dft_eV": 1.83, "difference_as_percent": 1.2}, "search_by_charge": {"0": "It found no state more than 0.05 eV lower.", "−1": "It found no state more than 0.05 eV lower."}}}, "HSE06": {"method": {"name": "HSE06 supercell at one k-point, with the atoms relaxed from where r²SCAN+rVV10 left them after a search in PBEsol, and corrected for its size, with r²SCAN+rVV10's changes of energy in a larger supercell of 96 atoms at four k-points", "program": "Our DFT code, after the semilocal runs in VASP 6.6.1, with our own scripts for the search, the relaxations and the size correction", "known_error": "As it's run here, against 45 measured levels of 3d metals on a site (19 in Si or Ge), this method was 0.18 eV off on average, or 16% of the gap (101% at worst), where guessing mid-gap is 24% off. Any that it didn't find in the gap (7) count as at its edge. That missed our pass mark, since it often mistook the change from one guest to another. As it's run here, 30 levels of 3d metals were 0.18 eV from measured ones on average, or 21% of their mean depth. Any that it didn't find in the gap (5) count as at its edge. The tests of the method as it's run here weren't blind: the calculation, and our rules for which values count, were refined after results on those cases had been seen, though nothing was fitted to them."}, "values": {"host_band_gap_eV": 1.34, "stable_charges": [0, -1], "transition_levels": [{"charges": "0/-1", "above_valence_band_eV": 0.32, "below_conduction_band_eV": 1.02}]}}, "DD-RSH-CAM": {"method": {"name": "DD-RSH-CAM supercell at one k-point, with the atoms relaxed from where r²SCAN+rVV10 left them after a search in PBEsol, and corrected for its size, with r²SCAN+rVV10's changes of energy in a larger supercell of 96 atoms at four k-points", "program": "Our DFT code, after the semilocal runs in VASP 6.6.1, with our own scripts for the search, the relaxations and the size correction", "known_error": "As it's run here, against 42 measured levels of 3d metals on a site (19 in Si or Ge), this method was 0.23 eV off on average, or 19% of the gap (89% at worst), where guessing mid-gap is 24% off. Any that it didn't find in the gap (7) count as at its edge. That missed our pass mark, since it often mistook the change from one guest to another. It gave no value for 3 more. As it's run here, 27 levels of 3d metals were 0.44 eV from measured ones on average, or 51% of their mean depth. We count that as a miss. Any that it didn't find in the gap (7) count as at its edge. It gave no value for 3 more, which may be the harder ones. The tests of the method as it's run here weren't blind: the calculation, and our rules for which values count, were refined after results on those cases had been seen, though nothing was fitted to them."}, "values": {"host_band_gap_eV": 1.42, "stable_charges": [0, -1], "transition_levels": [{"charges": "0/-1", "above_valence_band_eV": 0.32, "below_conduction_band_eV": 1.11, "doubt": "Its hole may be widely spread, which in so small a cell makes it too deep"}]}}}, "formation_energy_from_the_elements_in_mid_gap": {"about": "The guest comes from its element at 0 K, and any atom that it replaces returns to its own, so no compound limits their chemical potentials. The Fermi level is in the middle of HSE06's gap, and each method has its own lowest charge there. The elements have r²SCAN's structures and magnetic orders in each method, but for weak moments and moves worth under 0.05 eV, and any change that r²SCAN found in a larger supercell is added in each. Unless it's noted otherwise, the r²SCAN and rev-vdW-DF2 values are VASP's, shifted by our DFT code's difference from it on single points in r²SCAN. The HSE06 value comes from the same code and supercells as its levels, with no dispersion forces. The rev-vdW-DF2 value comes from single points in VASP on r²SCAN's structures and spins, at each charge within 0.5 eV of the lowest in r²SCAN. HSE06's and rev-vdW-DF2's formation energies haven't been checked against measurements. The charge in mid-gap is −1 in r²SCAN+rVV10, −1 in HSE06, 0 in rev-vdW-DF2. HSE06's value rests on elemental Co, and a hybrid is poorly suited to a magnetic metal.", "r²SCAN+rVV10": {"program": "VASP, shifted towards our DFT code", "charge": -1, "energy_eV": 1.83}, "HSE06": {"program": "our DFT code", "charge": -1, "energy_eV": 0.95, "by_charge_with_fermi_level_at_valence_band_top_eV": {"0": 1.31, "−1": 1.63}}, "rev-vdW-DF2": {"program": "VASP, shifted towards our DFT code", "charge": 0, "energy_eV": 1.99}, "agreement": {"on_the_sign": "they agree", "spread_eV": 1.04, "spread_as_percent_of_the_mean_size": 65}}, "explaining_quantities": {"about": "These are for the first supercell, and the charges that came out stable, except those whose energy is only an estimate. Each functional relaxes from the last one's structure, and stops once it's predicted to gain under 8 meV more (16 in r²SCAN, after its first step), so distances may be a few hundredths of an Å off its own minimum, or still the last one's. One k-point can split bonds that should be equal, by as much as 6% for a soft centre in a narrow gap, and so a splitting of that size doesn't show a real distortion. A guest's move off its site may be false too. Orbitals are Kohn–Sham ones at the supercell's one k-point, which misses the band edges, and count from that functional's own valence-band top with no correction for the cell's charge, so they aren't transition levels. The nearest atoms needn't all be bonded.", "host_band_edges_on_r²SCAN+rVV10's_structure_with_the_mean_potentials_aligned": {"r²SCAN+rVV10": {"valence_band_top_eV": 0.0, "conduction_band_bottom_eV": 1.02}, "HSE06": {"valence_band_top_eV": -0.25, "conduction_band_bottom_eV": 1.08}}, "host_static_permittivity_in_r²SCAN_principal_values": [11.1, 11.1, 11.2], "r²SCAN+rVV10": {"moments_and_shares": "within VASP's atomic spheres", "nearest_atoms_of_the_replaced_atom_Å": {"As": [2.49, 2.5], "Sb": [2.63, 2.63]}, "by_charge": {"0": {"nearest_atoms_Å": {"As": [2.39, 2.39], "Sb": [2.53, 2.53]}, "guest_off_its_site_Å": 0.07, "largest_move_of_a_host_atom_Å": 0.16, "the_cell's_moment_μB": 2, "moment_on_the_guest_μB": 1.96, "highest_filled_orbital": {"eV": -0.24, "percent_on_the_guest": 14}, "lowest_empty_orbital": {"eV": 0.36, "percent_on_the_guest": 24}}, "-1": {"nearest_atoms_Å": {"As": [2.41, 2.41], "Sb": [2.55, 2.55]}, "guest_off_its_site_Å": 0.04, "largest_move_of_a_host_atom_Å": 0.1, "the_cell's_moment_μB": 3, "moment_on_the_guest_μB": 2.21, "highest_filled_orbital": {"eV": 0.24, "percent_on_the_guest": 23}, "lowest_empty_orbital": {"eV": 1.3, "percent_on_the_guest": 80}}}}, "HSE06": {"moments_and_shares": "Hirshfeld's and Voronoi's, in our DFT code", "nearest_atoms_of_the_replaced_atom_Å": {"As": [2.5, 2.5], "Sb": [2.62, 2.62]}, "by_charge": {"0": {"nearest_atoms_Å": {"As": [2.44, 2.44], "Sb": [2.6, 2.6]}, "guest_off_its_site_Å": 0.09, "largest_move_of_a_host_atom_Å": 0.12, "the_cell's_moment_μB": 2, "moment_on_the_guest_μB": 2.37, "highest_filled_orbital": {"eV": -0.34, "percent_on_the_guest": 1}, "lowest_empty_orbital": {"eV": 0.53, "percent_on_the_guest": 11}}, "-1": {"nearest_atoms_Å": {"As": [2.46, 2.46], "Sb": [2.59, 2.59]}, "guest_off_its_site_Å": 0.05, "largest_move_of_a_host_atom_Å": 0.06, "the_cell's_moment_μB": 3, "moment_on_the_guest_μB": 2.52, "highest_filled_orbital": {"eV": 0.09, "percent_on_the_guest": 11}, "lowest_empty_orbital": {"eV": 1.86, "percent_on_the_guest": 8}}}}, "DD-RSH-CAM": {"moments_and_shares": "Hirshfeld's and Voronoi's, in our DFT code", "nearest_atoms_of_the_replaced_atom_Å": {"As": [2.5, 2.5], "Sb": [2.62, 2.62]}, "by_charge": {"0": {"nearest_atoms_Å": {"As": [2.5, 2.51], "Sb": [2.7, 2.7]}, "guest_off_its_site_Å": 0.1, "largest_move_of_a_host_atom_Å": 0.08, "the_cell's_moment_μB": 2, "moment_on_the_guest_μB": 2.74, "highest_filled_orbital": {"eV": -0.33, "percent_on_the_guest": 1}, "lowest_empty_orbital": {"eV": 0.56, "percent_on_the_guest": 9}}, "-1": {"nearest_atoms_Å": {"As": [2.52, 2.52], "Sb": [2.65, 2.65]}, "guest_off_its_site_Å": 0.05, "largest_move_of_a_host_atom_Å": 0.06, "the_cell's_moment_μB": 3, "moment_on_the_guest_μB": 2.82, "highest_filled_orbital": {"eV": 0.02, "percent_on_the_guest": 9}, "lowest_empty_orbital": {"eV": 1.95, "percent_on_the_guest": 2}}}}}, "structure": {"host": {"relaxed_in": "r²SCAN+rVV10", "relaxed_by": "our DFT code", "cell": {"a": 4.179, "c": 5.918}, "sites": [["Al", "2g", 0, 0.5, 0.2691], ["Sb", "1a", 0, 0, 0], ["As", "1c", 0.5, 0.5, 0.5]], "starting_structure": "an ordered model of a disordered alloy, made by putting other elements into a structure from the Materials Project or the Crystallography Open Database and relaxing it with the learned potential PET-OMat"}, "defect_in_r²SCAN+rVV10": {"supercell_vectors_Å": [[-4.179, -8.358, -5.918], [4.179, -8.358, 5.918], [-8.358, 4.179, 5.918]], "the_16_nearest_atoms_from_the_guest_by_charge_Å": {"0": [["As", -2.04, 0.0, 1.25], ["As", 2.03, 0.0, 1.26], ["Sb", 0.0, -1.94, -1.63], ["Sb", 0.01, 1.93, -1.63], ["Al", 2.08, -2.06, 2.65], ["Al", 2.08, 2.06, 2.66], ["Al", -2.1, -2.06, 2.65], ["Al", -2.1, 2.05, 2.65], ["Al", 0.0, 4.11, -0.02], ["Al", 0.0, -4.11, -0.02], ["Al", 4.15, 0.0, -0.05], ["Al", -4.17, 0.01, -0.04], ["Al", -2.1, 2.06, -3.26], ["Al", 2.09, -2.07, -3.26], ["Al", 2.1, 2.06, -3.27], ["Al", -2.11, -2.08, -3.25]], "-1": [["As", -2.04, 0.0, 1.28], ["As", 2.04, -0.01, 1.29], ["Sb", 0.01, 2.01, -1.57], ["Sb", 0.01, -2.01, -1.57], ["Al", -2.09, -2.06, 2.66], ["Al", 2.1, 2.05, 2.67], ["Al", -2.1, 2.06, 2.67], ["Al", 2.1, -2.06, 2.67], ["Al", 0.01, 4.15, -0.05], ["Al", 4.15, 0.0, -0.02], ["Al", 0.01, -4.15, -0.05], ["Al", -4.16, 0.0, -0.01], ["Al", -2.05, 2.09, -3.2], ["Al", -2.05, -2.1, -3.2], ["Al", 2.07, 2.09, -3.21], ["Al", 2.06, -2.1, -3.2]]}}}, "notes": {"on all the methods": ["Charges from +2 to −4 were calculated, in a supercell of 48 atoms whose images lie 11.1 Å apart. There, at one mean-value k-point, away from Γ, VASP relaxed 61 defect structures with PBEsol, and then, with r²SCAN+rVV10, the best at each charge that the defect held. A relaxation stops, often at its first step in the second functional, once it is predicted to gain under 4 meV more in the first or 8 meV in the second (16 after its first step), and that gain is counted. One that runs out of steps may have up to 50 meV left. The size correction (after Kumagai and Oba) uses a static permittivity of 11.1 to 11.2 by axis. Of the structures in PBEsol, 20 began from random distortions, at charges of +2, +1, 0, −1 and −2. Where PBEsol left other forms near the best there, the lowest few were relaxed in r²SCAN+rVV10 too. That stage found no clearly lower state that is counted.", "An electron that might trap itself beside it wasn't sought.", "Only the nearest neighbours are listed, so longer bonds may be left out.", "Every value leaves out spin–orbit coupling, which in r²SCAN+rVV10 narrows the host's gap by 0.17 eV (17%).", "The host was relaxed with its symmetry kept. On a coarser k-mesh that both codes took, VASP's gap with the supercell's PAW files differs from our DFT code's in HSE06 by +0.025 eV (+1.9%), and in DD-RSH-CAM by +0.101 eV (+7.2%). The conduction-band bottom is set by our DFT code's gap, so depths below it from VASP's cells would change by as much against VASP's own.", "DD-RSH-CAM's share of exact exchange comes from the electronic permittivity in r²SCAN, and wasn't made self-consistent. Fitted to the screening in the random-phase approximation on r²SCAN's bands, its inverse range is 1.17 Å⁻¹.", "The search can still miss a lower structure. In 91 settled defects of a random sample, twelve further random starting structures at each charge that they held lowered the least energy at some Fermi level by over 0.1 eV in 11, in r²SCAN's first supercell. The median of those falls was 0.4 eV (17% of the gap), and the largest 1.9 eV. Counting unstable charges too, 27 of 424 states fell by over 0.1 eV. This record's values include no such further random structures.", "To scale any error here, 0.1 eV is 7.5% of this crystal's gap in HSE06. The tests and other runs of ours that the methods' notes cite mostly used earlier builds of the programs."], "on r²SCAN+rVV10": ["Unless it is said below, a deep level stays put while those edges move, so its depth changes by that edge's shift.", "With r²SCAN+rVV10, VASP also relaxed the states that are stable or nearly so in a larger supercell, of 96 atoms whose images lie 14.5 Å apart, and corrected them likewise. That changed their energies by +0.11 eV at 0 and +0.01 eV at −1. In that cell they and the perfect crystal were last relaxed with four k-points in place of one, which by itself changed their energies by up to 0.07 eV. The results include those changes, while the structures and the relaxation that follows a capture are the first cell's. Any other charge takes the change of the nearest one that was repeated. Counting from the valence-band top, the first cell alone gave (0/−1) at 0.65 eV.", "Where one more hole or electron leaves the structure and the other spins much as they were, the number of such carriers that are taken to move with their band edge grows by at most one, and beyond the stable charges it doesn't fall. ", "No positive state was found to be stable in the gap (though the crossing (+1/0) lies only 0.35 eV inside the valence band).", "At a charge of 0, with two unpaired electrons and 85% of the atoms' spin on one Co, it has 2 As at 2.39 Å and 2 Sb at 2.53 Å, where Al had 2 As at 2.50 Å and 2 Sb at 2.63 Å. At a charge of −1, with three unpaired electrons and 89% of the atoms' spin on one Co, it has 2 As at 2.41 Å and 2 Sb at 2.55 Å, where Al had 2 As at 2.50 Å and 2 Sb at 2.63 Å.", "These energies put the crystal 37 meV per atom above its competing phases of other formulas, so it is taken as level with them, which narrows the chemical potentials' range or fixes them.", "At a charge of 0 the defect can capture an electron from the conduction-band bottom, which frees 0.78 eV. The atoms then move, by 1.8 amu^½ Å in mass-weighted distance, and give 0.18 eV to phonons, so the emission peaks at 0.60 eV. Of that relaxation, 0.03 eV is the correction for the cell's size, mostly for the ions' polarisation beyond it. The motion and its forces are only those within the cell. By the forces that set off that motion, the phonons' mean energy is 33 meV, and so the Huang–Rhys factor is 5.3. That makes the band 0.18 eV wide at half its height in the cold, and 0.24 eV at 300 K. The two states' parabolas cross 0.52 eV up, which is the classical barrier to capture without light. Any error in HSE06's gap passes into these energies. Stiff modes rule the phonons' mean energy, so the Huang–Rhys factor is a lower bound. This isn't the light of a transition within Co's own d or f shells, which wasn't calculated. In our tests of an earlier version of this method in GaN, emission peaks were 0.15 to 0.9 eV too low, or 4 to 26% of its gap.", "Where Co has a partly filled d or f shell, its levels are less sure, since r²SCAN misplaces such a shell.", "No formation energy is given at a charge of −4, where the spin that lay lowest in PBEsol had some of its charge in a band, so that the one that was kept may be an excited state.", "At a charge of +2 and +1, where it isn't stable, the last carriers may be the band's own, which only so small a cell holds near the defect.", "The chemical potentials rest on energies at 0 K in r²SCAN+rVV10, by our DFT code, of the elements, the host and any competing phases, each relaxed within its symmetry and searched for lower magnetic states in small cells. Those phases were picked from lists of known and predicted crystals by earlier calculations and learned potentials' estimates, so one may have been missed. Unmeasured cells that seem to be only the host with a little of the guest weren't counted."], "on HSE06": ["Our DFT code then relaxed the perfect cell and seven of the defect's structures in HSE06, on the same lattice but without dispersion forces. The perfect cell's atoms moved by up to 0.01 Å, which gained 0.01 eV, and the defect's structures were given the same moves beforehand. The valence-band top and the gap of 1.34 eV are HSE06's by our DFT code for the crystal's own cell, whose atoms were relaxed likewise, but on a k-mesh and with its symmetry kept. That widened the gap by 0.01 eV.", "At each structure's end our DFT code searched for a lower electronic state, with the net spin free. The atoms were held in that search, so it can miss a state that is lower only once they have moved. At a charge of +2 the state that counts is that search's, with opposed moments and no net spin, and lies 0.83 eV below the state with no net spin from which the search began, which is part of its gain on relaxing.", "With r²SCAN+rVV10, VASP also relaxed the states that are stable or nearly so in a larger supercell, of 96 atoms whose images lie 14.5 Å apart, and corrected them likewise. That changed their energies by +0.11 eV at 0 and +0.01 eV at −1. In that cell they and the perfect crystal were last relaxed with four k-points in place of one, which by itself changed their energies by up to 0.07 eV. HSE06 wasn't run in that cell, and its energies at those charges are given the same changes. Any other charge takes the change of the nearest one that was repeated.", "No positive state was found to be stable in the gap (though the crossing (+2/0) lies only 0.45 eV inside the valence band).", "Counting from the valence-band top, the study from r²SCAN+rVV10's energies, in HSE06's gap of 1.33 eV on r²SCAN's structure, has (0/−1) at 0.55 eV.", "At a charge of 0, with two unpaired electrons and 77% of the atoms' spin on one Co, it has 2 As at 2.44 Å and 2 Sb at 2.60 Å, where Al had 2 As at 2.50 Å and 2 Sb at 2.62 Å. At a charge of −1, with three unpaired electrons and 84% of the atoms' spin on one Co, it has 2 As at 2.46 Å and 2 Sb at 2.59 Å, where Al had 2 As at 2.50 Å and 2 Sb at 2.62 Å.", "In HSE06 some of the charge is in a band at a charge of +1 and −4, so those are left out.", "The defect's own relaxation in HSE06 gained 0.84 eV at +2, 0.09 eV at 0, 0.06 eV at −1 and 0.04 eV at −2.", "The atoms then move, by 1.8 amu^½ Å in mass-weighted distance, and give 0.18 eV to phonons, so the emission peaks at 0.84 eV. Of that relaxation, 0.03 eV is the correction for the cell's size, mostly for the ions' polarisation beyond it. The motion and its forces are only those within the cell. By the forces that set off that motion, the phonons' mean energy is 34 meV, and so the Huang–Rhys factor is 5.4. That makes the band 0.19 eV wide at half its height in the cold, and 0.24 eV at 300 K. The two states' parabolas cross 0.96 eV up, which is the classical barrier to capture without light. Any error in HSE06's gap passes into these energies. Stiff modes rule the phonons' mean energy, so the Huang–Rhys factor is a lower bound. This isn't the light of a transition within Co's own d or f shells, which wasn't calculated. This hybrid's light, as it's calculated here, wasn't checked against measurement.", "Where Co has a partly filled d or f shell, its levels are less sure, since its starting structures and spins come from semilocal functionals, and a hybrid too can misplace such a shell."], "on DD-RSH-CAM": ["Our DFT code then relaxed the perfect cell and seven of the defect's structures in DD-RSH-CAM, on the same lattice but without dispersion forces. The perfect cell's atoms moved by up to 0.01 Å, which gained 0.00 eV, and the defect's structures were given the same moves beforehand. The valence-band top and the gap of 1.42 eV are DD-RSH-CAM's by our DFT code for the crystal's own cell, whose atoms were relaxed likewise, but on a k-mesh and with its symmetry kept. That widened the gap by 0.01 eV. DD-RSH-CAM's share of exact exchange falls from 100% at short range to 11% at long range, which is the inverse of the crystal's electronic permittivity, and is half way between at 0.4 Å.", "A carrier is widely spread in the hybrid. In so small a cell such a hole's exchange with itself and the size correction tend to make its level too deep, and it may really be shallow.", "At each structure's end our DFT code searched for a lower electronic state, with the net spin free. The atoms were held in that search, so it can miss a state that is lower only once they have moved. At a charge of +2 it found a state 2.87 eV lower, with a net moment of 2.0 μB, which isn't counted, since a carrier is in a band or a wide orbital there, which gains too much by exchange with itself in so small a cell. At a charge of −2 it found a state 0.51 eV lower, with a net moment of 2.0 μB, which isn't counted, since a carrier is in a band or a wide orbital there, which gains too much by exchange with itself in so small a cell.", "With r²SCAN+rVV10, VASP also relaxed the states that are stable or nearly so in a larger supercell, of 96 atoms whose images lie 14.5 Å apart, and corrected them likewise. That changed their energies by +0.11 eV at 0 and +0.01 eV at −1. In that cell they and the perfect crystal were last relaxed with four k-points in place of one, which by itself changed their energies by up to 0.07 eV. DD-RSH-CAM wasn't run in that cell, and its energies at those charges are given the same changes. Any other charge takes the change of the nearest one that was repeated.", "As the Fermi level rises through the gap, the defect's charge goes from 0 to −1. (0/−1) lies 0.32 eV above the valence-band top and 1.11 eV below the conduction-band bottom. No positive state was found to be stable in the gap.", "Counting from the valence-band top, the study from r²SCAN+rVV10's energies, in HSE06's gap of 1.3 eV, has (0/−1) at 0.55 eV. That puts (0/−1) 0.78 eV below HSE06's conduction-band bottom.", "At a charge of 0, with two unpaired electrons and 78% of the atoms' spin on one Co, it has 2 As at 2.50 Å and 2 Sb at 2.70 Å, where Al had 2 As at 2.50 Å and 2 Sb at 2.62 Å. At a charge of −1, with three unpaired electrons and 94% of the atoms' spin on one Co, it has 2 As at 2.52 Å and 2 Sb at 2.65 Å, where Al had 2 As at 2.50 Å and 2 Sb at 2.62 Å.", "In DD-RSH-CAM some of the charge is in a band at a charge of +1 and −4, so those are left out.", "The defect's own relaxation in DD-RSH-CAM gained 0.30 eV at +2, 0.34 eV at 0, 0.20 eV at −1 and 0.11 eV at −2. At a charge of 0 a carrier has a wide orbital, which in so small a cell gains up to 0.18 eV too much by exchange with itself, so it may be bound that much less.", "The following capture's numbers are only for information, and aren't settled, since a carrier has a wide orbital, which so small a cell confines. At a charge of 0 the defect can capture an electron from the conduction-band bottom, which frees 1.11 eV. The atoms then move, by 1.5 amu^½ Å in mass-weighted distance, and give 0.16 eV to phonons, so the emission peaks at 0.95 eV. Of that relaxation, 0.03 eV is the correction for the cell's size, mostly for the ions' polarisation beyond it. The motion and its forces are only those within the cell. By the forces that set off that motion, the phonons' mean energy is 34 meV, and so the Huang–Rhys factor is 4.6. That makes the band 0.17 eV wide at half its height in the cold, and 0.23 eV at 300 K. The two states' parabolas cross 1.4 eV up, which is the classical barrier to capture without light. Any error in DD-RSH-CAM's gap passes into these energies.", "Where Co has a partly filled d or f shell, its levels are less sure, since its starting structures and spins come from semilocal functionals, and a hybrid too can misplace such a shell."]}, "run_times": ["HSE06 single point, with a search for lower states, in our DFT code, 2 runs (48 atoms): 264 to 538 s each on 8 vCPUs (AMD EPYC, Intel Xeon).", "HSE06 relaxation, with a search for lower states, in our DFT code, 8 runs (48 atoms): 164 to 2,636 s each on 8 vCPUs (AMD EPYC, Intel Xeon).", "HSE06 band edges of the host in our DFT code, 2 runs (4 atoms): 13 s each on 16 vCPUs (Intel Xeon).", "HSE06 relaxation of the host's own cell in our DFT code (4 atoms): 9 s on 8 vCPUs (AMD EPYC).", "DD-RSH-CAM single point, with a search for lower states, in our DFT code, 2 runs (48 atoms): 689 to 738 s each on 8 vCPUs (AMD EPYC, Intel Xeon).", "DD-RSH-CAM relaxation, with a search for lower states, in our DFT code, 8 runs (48 atoms): 666 to 4,493 s each on 8 vCPUs (AMD EPYC, Intel Xeon).", "DD-RSH-CAM band edges of the host in our DFT code, 2 runs (4 atoms): 14 to 16 s each on 16 vCPUs (Intel Xeon).", "DD-RSH-CAM relaxation of the host's own cell in our DFT code (4 atoms): 16 s on 8 vCPUs (Intel Xeon).", "HSE06 single point of a reference in our DFT code, 2 runs (1 to 2 atoms): 7 to 239 s each on 8 vCPUs (AMD EPYC).", "r²SCAN+rVV10 single point, with a search for lower states, in our DFT code, 3 runs (48 atoms): 83 to 94 s each on 8 vCPUs (AMD EPYC, Intel Xeon).", "r²SCAN+rVV10 single point of a reference in our DFT code, 2 runs (1 to 2 atoms): 3 to 22 s each on 8 vCPUs (AMD EPYC)."]}